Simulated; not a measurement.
{"formula": "Ge4Se9", "space_group": "Pca2_1", "property": "Bader charges", "method": {"name": "r²SCAN+rVV10, with Bader's analysis of the density", "program": "our DFT code", "known_error": "In our tests on over 100 crystals, our DFT code's and VASP's mean charges of an element differed by 0.01 e in the median, and by about 0.3 e at most, in perchlorates, where our DFT code's match a calculation with all the electrons."}, "notes": ["Sites are numbered by element in the order of the structure's list, and are given only where an element's atoms differ by 0.05 e or more.", "A Bader charge is not an oxidation state: in a salt it's usually smaller, and in an alloy it also counts how the atoms share the space.", "Our own script averages the atoms' charges, and gives any maximum of the density on a bond between two like atoms of a non-metal or metalloid to those atoms.", "The remaining notes are on the crystal's structure and ground state.", "The gap in r²SCAN+rVV10 is typically 20 to 30% too narrow, by our tests."], "values": {"mean_charges_e": {"Ge": 1.01, "Se": -0.45}, "charges_of_unlike_sites_e": {"Se1": -0.21, "Se2": -0.5, "Se3": -0.54, "Se4": -0.24, "Se5": -0.51, "Se6": -0.5, "Se7": -0.54, "Se8": -0.51, "Se9": -0.52}, "mean_basin_volumes_Å3": {"Ge": 15.2, "Se": 35.1}}, "structure": {"cell": {"a": 17.842, "b": 7.03, "c": 12.094}, "sites": [["Ge", "4a", 0.0418, 0.1752, 0], ["Ge", "4a", 0.145, 0.6793, 0.498], ["Ge", "4a", 0.1691, 0.8101, 0.9217], ["Ge", "4a", 0.2261, 0.308, 0.934], ["Se", "4a", 0.0082, 0.329, 0.8312], ["Se", "4a", 0.0436, 0.8386, 0.9793], ["Se", "4a", 0.0525, 0.7569, 0.6317], ["Se", "4a", 0.1093, 0.8286, 0.3295], ["Se", "4a", 0.149, 0.2954, 0.0922], ["Se", "4a", 0.1466, 0.341, 0.4809], ["Se", "4a", 0.1774, 0.5366, 0.8083], ["Se", "4a", 0.2157, 0.0538, 0.8058], ["Se", "4a", 0.2432, 0.7878, 0.0811]], "relaxed_in": "r²SCAN+rVV10", "starting_structure": "a measured one from the Crystallography Open Database"}, "ground_state": {"method": "r²SCAN+rVV10", "program": "our DFT code", "energy_above_hull_meV_per_atom": 6, "magnetic_order": "none"}, "run_times": {"this_property": ["Our DFT code, r²SCAN+rVV10 single point with Bader charges (52 atoms, 36 k-points): 2.3 min on 16 vCPUs (AMD EPYC)."]}}